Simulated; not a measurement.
{"formula": "CaMn2O4", "space_group": "Fddd", "property": "band gap", "method": {"name": "HSE06, without phonons or spin–orbit coupling", "program": "dft", "known_error": "In our tests on 44 magnetic insulators of 3d metals, HSE06 missed the measured gap, mostly an edge of absorption, by 0.7 eV on average, and was usually too wide."}, "notes": ["Excitations within a partly filled d shell can absorb light far below this gap.", "Coordinates of k are in the reciprocal axes of the conventional cell.", "The remaining notes are on the crystal's structure and ground state.", "r²SCAN+U can choose the wrong magnetic order, or give one to a crystal that really has none."], "structure": {"origin_choice": 2, "cell": {"a": 6.875, "b": 9.093, "c": 10.583}, "sites": [["Ca", "8a", 0.125, 0.125, 0.125], ["Mn", "16d", 0.5, 0.5, 0.5], ["O", "32h", 0.0234, 0.2909, 0.981]], "relaxed_in": "r²SCAN+U (U = 1.7 eV on Mn)", "starting_structure": "a calculated one from the Alexandria database"}, "values": {"band_gap_eV": 3.58, "gap_type": "direct", "valence_top_at": "zone-boundary point k = (0, 1, 0)", "conduction_bottom_at": "zone-boundary point k = (0, 1, 0)", "least_direct_gap_eV": 3.58, "sizes_of_the_largest_moments_within_atomic_spheres_μB": {"Mn": 3.3}}, "measured": ["Measured on CaMn2O4 (orthorhombic, Pbcm): ordered moment 3.6 μB (for Mn, 4.2 K)."], "ground_state": {"method": "r²SCAN+U", "program": "dft", "energy_above_hull_meV_per_atom": 50, "band_gap_eV": 2.14, "magnetic_order": "antiferromagnetic"}, "notes_on_the_results": {"notes": ["The remaining notes are on the crystal's structure and ground state.", "The crystal lies 50 meV per atom above another structure of this formula, a measured one (COD 9012372) in space group Pbcm."]}, "run_times": {"this_property": ["HSE06 single point with band energies (14 atoms, 45 k-points, bands at 4 k-points, spin-polarised): 38 s on 16 vCPUs (AMD EPYC)."]}}